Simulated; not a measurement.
{"formula": "Eu2ZnVO2S2", "space_group": "P3m1", "property": "band gap", "method": {"name": "HSE06, without phonons or spin–orbit coupling", "program": "our DFT code", "known_error": "In our tests on three rock-salt chalcogenides of divalent europium, HSE06's gap was 1 to 1.5 eV narrower than the measured one, and we have no test on its other compounds."}, "notes": ["Whether the gap is direct is judged in the zone of the magnetic cell, which is twice as large as the crystal's primitive cell and folds its bands.", "With divalent europium this gap depends on the code: VASP's is usually about 0.3 eV narrower than our DFT code's.", "HSE06 can hold up moments and open a false gap in a compound that is really a metal, as many with one d electron or a mixed valence are.", "HSE06 with spin–orbit coupling isn't set up here for magnets.", "The remaining notes are on the crystal's structure and ground state.", "r²SCAN can make the volume of a compound of divalent Eu 5% too small.", "r²SCAN can give a metal moments that are too large, or that the real one lacks, and can choose the wrong order."], "caution": "The crystal's structure or ground state is in some doubt; see the notes after the results.", "structure": {"cell": {"a": 3.823, "c": 11.668}, "sites": [["Eu", "1a", 0, 0, 0], ["Eu", "1b", "1/3", "2/3", 0.5039], ["Zn", "1c", "2/3", "1/3", 0.2388], ["V", "1c", "2/3", "1/3", 0.7357], ["O", "1c", "2/3", "1/3", 0.0771], ["O", "1c", "2/3", "1/3", 0.571], ["S", "1a", 0, 0, 0.3164], ["S", "1b", "1/3", "2/3", 0.8272]], "relaxed_in": "r²SCAN", "starting_structure": "a calculated one from the Open Quantum Materials Database"}, "values": {"band_gap_eV": 0.97, "gap_type": "indirect", "least_direct_gap_eV": 1.12, "band_gap_with_spin_orbit_eV": null}, "ground_state": {"method": "r²SCAN", "program": "our DFT code", "energy_above_hull_meV_per_atom": 222, "band_gap_eV": 0.0, "magnetic_order": "antiferromagnetic", "kind_of_order_is_decided_in_this_method": false}, "notes_on_the_results": {"notes": ["The structure was relaxed as a metal's, since r²SCAN leaves it no gap.", "The remaining notes are on the crystal's structure and ground state.", "The magnetic order is undecided, since the lowest states are too close to rank with confidence.", "The V ions lie on a symmetry axis and, by a rough count from the net moment, may have their d level partly filled, and no run started from a Jahn–Teller distortion that alternates from ion to ion. So r²SCAN could have missed a gap that needs such a distortion, or an order of the orbitals or charges.", "r²SCAN puts europium's filled 4f states too high, which often closes a gap. In that functional the crystal's electrons nearly fill whole bands, so the real one may well be a semiconductor."]}, "run_times": {"this_property": ["Our DFT code, HSE06 single point with band energies (16 atoms, 98 k-points, bands at 6 k-points, spin-polarised): 2.5 min on 16 vCPUs (AMD EPYC).", "Our DFT code, HSE06 single point with band energies (16 atoms, 98 k-points, bands at 6 k-points, spin-polarised): 4.3 min on 32 vCPUs (Intel Xeon).", "Our DFT code, PBEsol+U single point, 2 runs (16 atoms, 16 k-points, spin-polarised): 11 to 19 s each on 4 vCPUs (Intel Xeon).", "Our DFT code, PBEsol+U search for the lowest filling of the orbitals (16 atoms, 16 k-points, spin-polarised, light settings): 2.5 min on 4 vCPUs (Intel Xeon).", "Together these used 3.1 vCPU-hours."]}}